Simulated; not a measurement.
{"formula": "Sc2Co12P7", "space_group": "P-6", "property": "a calculation that gave no result", "of": {"calculation": "a slab", "settings": {"faces": 3, "most_electrons": 2100, "hybrid_electrons": 1200, "states": true, "thickness": 12, "hybrid": false}, "face": "(1 2 -3 1)"}, "method": {"name": "a slab, for the crystal as relaxed in r²SCAN", "program": "dft"}, "notes": ["The remaining notes are on the crystal's structure and ground state.", "r²SCAN puts the magnetic metals Cr, Fe and Co too low in energy beside many of their compounds, so one that has been made can seem unstable, most of all where that element is among its competing phases.", "r²SCAN can give a metal moments that are too large, or that the real one lacks, and can choose the wrong order."], "structure": {"cell": {"a": 8.843, "c": 3.51}, "sites": [["Sc", "1a", 0, 0, 0], ["Sc", "1d", "1/3", "2/3", 0.5], ["Co", "3j", 0.1012, 0.3949, 0], ["Co", "3j", 0.3923, 0.2153, 0], ["Co", "3k", 0.0504, 0.77, 0.5], ["Co", "3k", 0.5351, 0.102, 0.5], ["P", "1e", "2/3", "1/3", 0], ["P", "3j", 0.0802, 0.6291, 0], ["P", "3k", 0.2578, 0.0421, 0.5]], "relaxed_in": "r²SCAN", "starting_structure": "a calculated one from the Materials Project"}, "ground_state": {"method": "r²SCAN", "program": "dft", "energy_above_hull_meV_per_atom": 1, "magnetic_order": "ferromagnetic"}, "notes_on_the_results": {"notes": ["The slab of (1 2 -3 1) gave no values. A run needed more time or memory than it was given."]}, "run_times": {"this_calculation": ["The learned potential PET-OMat, first guess at the structure, which DFT may not use (21 atoms): 10 s on 4 vCPUs (Intel Xeon).", "The learned potential PET-OMat, screening and relaxations of candidate slabs, 4 runs: from 46 s to 2.8 min (both of those: at most 96 atoms, 1 face) on 16 vCPUs, summing to 7.4 min.", "r²SCAN relaxation in a fixed cell, with its SCF unconverged, 2 runs (105 atoms, 16 k-points, spin-polarised, cell with vacuum): 3.8 to 6.9 min each on one H100 GPU.", "r²SCAN relaxation in a fixed cell, out of memory (105 atoms, 16 k-points, spin-polarised, cell with vacuum): 8 s on 32 vCPUs (AMD EPYC).", "r²SCAN relaxation in a fixed cell (42 atoms, 55 k-points, spin-polarised, cell with vacuum, 6 steps): 11 s on one H100 GPU.", "r²SCAN single point, 2 runs (spin-polarised): 4.9 min (42 atoms, 112 k-points, cell with vacuum) and 5.4 min (21 atoms, 1,008 k-points) on 16 vCPUs.", "r²SCAN single point (21 atoms, 960 k-points, spin-polarised): 9 s on one H100 GPU.", "r²SCAN relaxation in a fixed cell, 2 runs (63 atoms, 33 k-points, spin-polarised, cell with vacuum): 5.2 min (6 steps) and 7.7 min (9 steps) on 16 vCPUs (AMD EPYC).", "r²SCAN single point, 2 runs (63 atoms, 64 k-points, spin-polarised, cell with vacuum): 5.9 to 7.1 min each on 16 vCPUs (AMD EPYC).", "Together these used 12 vCPU-hours and 11 min of an H100."]}}